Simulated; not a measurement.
{"formula": "Na2Ti2Sb2O", "space_group": "I4/mmm", "property": "sound speeds, the Debye temperature, and rough estimates of the thermal conductivity", "method": {"name": "Christoffel's equation for sound, starting from the crystal as relaxed in revPBE+D3", "program": "dft", "run_in": "revPBE+D3", "by_quantity": ["Debye temperature, longitudinal speed of sound, transverse speed of sound: revPBE+D3, from the elastic constants"], "in_general": "The elastic constants, from strained cells in the ground state's own method, give the speeds and the Debye temperature. Cahill's model gives the conductivity of a glass, and Slack's formula a rough one for the crystal, with no scattering calculated and the anharmonicity guessed from Poisson's ratio. In our test on 51 measured crystals, with r²SCAN's elastic constants, Slack's was typically off by a factor of 2.6, either way. The ground state's own program gives the stresses. Our own scripts fit the elastic constants to them, and apply the published formulas.", "caveats": ["The ground state's runs didn't search the filling of the open d or f shell, so a state of lower energy, perhaps with a gap, may have been missed."]}, "caution": "Some of these results are doubtful; see the notes after them.", "values": {"longitudinal_sound_speed_of_a_polycrystal_in_km/s": 4.55, "shear_sound_speed_of_a_polycrystal_in_km/s": 2.4, "Debye_mean_of_the_sound_speeds_in_km/s": 2.62, "highest_sound_speed_in_any_direction_in_km/s": 5.56, "lowest_sound_speed_in_any_direction_in_km/s": 2.01, "acoustic_impedance_of_a_polycrystal_in_MRayl": 22.6, "Debye_temperature_from_the_elastic_constants_in_K": 291, "least_lattice_thermal_conductivity_at_300_K_by_Cahill's_model_in_W/(m_K)": 0.68, "lattice_thermal_conductivity_at_300_K_by_Slack's_formula_in_W/(m_K)": null}, "structure": {"cell": {"a": 4.097, "c": 16.016}, "sites": [["Na", "4e", 0, 0, 0.1822], ["Ti", "4c", 0, 0.5, 0], ["Sb", "4e", 0, 0, 0.3748], ["O", "2a", 0, 0, 0]], "relaxed_in": "revPBE+D3", "starting_structure": "a measured one from the Crystallography Open Database"}, "notes_on_the_results": {"notes": ["Sound, from the elastic constants by the DFT code's revPBE+D3: in a polycrystal 4.55 km/s lengthwise and 2.40 in shear, from a bulk modulus of 64.5 GPa, a shear modulus of 28.6 GPa and a density of 4.96 g/cm³. Its acoustic impedance is 22.6 MRayl.", "The three waves' speeds in km/s are 5.00, 3.32 and 2.01 along a; 3.94, 2.01 and 2.01 along c. Over all directions they range from 2.01 to 5.56.", "Debye temperature: 291 K, from a mean speed of 2.62 km/s, which is over the single crystal's directions and weights the slowest waves most.", "Cahill's model gives 0.68 W/(m K) at 300 K for the conductivity that its lattice would have as a glass, which is roughly the least that it could have.", "In revPBE+D3 it is a metal, whose electrons carry and scatter heat, so Slack's estimate is left out.", "A strain moves atoms by up to 0.07 Å, so a constant may depend on the strain's size."]}, "run_times": {"this_calculation": ["revPBE+D3 relaxation in a fixed cell for the elastic constants, 9 runs (14 atoms, 1,008 k-points, spin-polarised): from 5.2 min to 15 min (both of those: 6 steps) on 16 vCPUs, summing to 91 min.", "revPBE+D3 single point for the elastic constants (14 atoms, 1,008 k-points, spin-polarised): 58 s on 16 vCPUs (AMD EPYC).", "Together these used 24 vCPU-hours."]}}